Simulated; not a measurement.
{"material": "amorphous Nb₀.₈Al₀.₂O₂.₃ on GaN", "family": "amorphous insulators on GaN and silicon carbide", "design": {"channel": "GaN", "host": "Nb", "guest": "Al", "share": 0.2, "nitrogen": 0}, "what": "one cell of amorphous Nb₀.₈Al₀.₂O₂.₃", "formula": "Al6Nb24O69", "method": "Quenched from the melt with the learned potential PET-MAD, which also gave the vibrations, and relaxed with its cell in r²SCAN (our DFT code). The gap with vibrations is from one snapshot, so its difference from the gap at rest is noisy. A gap is at Γ. It passes over one filled level for every 20 anions, and up to as many empty ones that are spread over fewer than ten atoms. The number of empty levels that are passed over is 0 in r²SCAN, 0 in HSE06, and in dielectric-dependent PBE0 0 at rest and 1 in the snapshot. So those four gaps may not all end on the same level. With no empty level passed over in each, and the same filled ones, the gaps would be 3.44, 4.50, 5.43 and 4.94 eV. Our DFT code is version 0.2.0, and VASP is version 6.6.1, in our patched build r10. PET-MAD gives forces in two ways, as the gradient of its energy and by a quicker direct prediction, which needn't agree with it. This cell was quenched with the gradient, and the glasses in the method's own check against measurements with the direct forces. The optical permittivity is from r²SCAN in VASP.", "check_against_measurements": {"summary": "Barriers for holes were compared with 18 photoemission values from three groups, mostly of simple oxides on GaN. A change of insulator within one group's values was 0.63 eV off, against 1.03 eV for predicting no change, but among the metal oxides alone it was hardly better than predicting no change. Barriers for electrons failed the same check (1.6 eV off, no better than no change), and oxynitrides, the interface's own dipole and the other properties are unchecked.", "properties": {"barrier for holes": {"bar": "missed, with an error in a change of 0.63 eV, where 0.5 was allowed and predicting no change gives 1.03", "least_change_taken_as_resolved": "0.65 eV"}}, "failed": {"barrier for electrons": "an error in a change of 1.63 eV, against a bar of 0.50 and 1.60 for predicting no change"}}, "known_limit": "Against 12 measured cases on GaN and SiC, ten of this method's conduction edges were within about 0.8 eV, as often high as low. MgO's was about 3 eV too low, and that of an oxide of Al and Ti 1.5 eV too high. So a change in the barrier for electrons between insulators was no better than predicting none.", "caveats": ["By our own rule, a cell is partly crystallised if its cations' strongest Bragg peak is over half a perfect crystal's. Glassy ones have 0.15 to 0.4 of it, and some lie between.", "The hybrid's gaps of these glasses can miss those of real films by about 2 eV either way. Silica's is 9.9 eV against a measured 8.9 (Afanas'ev and Stesmans, 2000), and MgO's barriers on GaN are 2.3 eV for holes and 0.1 for electrons, against a measured 1.2 and 2.8 (Supardan and colleagues, 2019)."], "quench_ps": 13.8, "partly_crystallised": false, "density_g_cm3": 3.719, "optical_permittivity_zz": 3.748, "gap_ev": {"r2scan": 3.443, "hse06": 4.505, "dielectric_dependent_pbe0": 5.428, "dielectric_dependent_pbe0_with_vibrations": 5.028}, "cations": {"Al": {"anions_around": 4.0, "median_bond_angstrom": 1.758}, "Nb": {"anions_around": 5.208, "median_bond_angstrom": 1.933}}, "largest_force_left_ev_angstrom": 0.036, "structure_from_learned_potential": {"lattice_angstrom": [[11.666, 0.0, 0.0], [0.0, 11.666, 0.0], [0.0, 0.0, 11.666]], "sites_fractional": [["O", 0.3306, 0.3914, 0.4926], ["O", 0.4795, 0.594, 0.8526], ["O", 0.0481, 0.3128, 0.2624], ["Al", 0.2696, 0.4911, 0.3943], ["Al", 0.8037, 0.8717, 0.4609], ["O", 0.8802, 0.3149, 0.0743], ["Nb", 0.5433, 0.5501, 0.1914], ["Nb", 0.3174, 0.7603, 0.1139], ["O", 0.9198, 0.5493, 0.265], ["O", 0.683, 0.4371, 0.4424], ["Nb", 0.7305, 0.5945, 0.438], ["O", 0.4917, 0.0152, 0.2391], ["O", 0.3941, 0.7946, 0.2541], ["Nb", 0.3206, 0.0226, 0.2587], ["O", 0.4948, 0.825, 0.4797], ["O", 0.5583, 0.0007, 0.6683], ["O", 0.1833, 0.117, 0.2689], ["O", 0.87, 0.997, 0.0142], ["O", 0.6083, 0.1913, 0.3163], ["O", 0.0323, 0.5288, 0.0818], ["Nb", 0.2052, 0.269, 0.2105], ["Nb", 0.9989, 0.6255, 0.4467], ["O", 0.043, 0.7263, 0.3202], ["O", 0.7939, 0.1866, 0.5018], ["O", 0.7212, 0.8679, 0.5805], ["O", 0.9817, 0.0067, 0.7328], ["O", 0.1661, 0.7134, 0.1237], ["O", 0.0542, 0.3679, 0.8639], ["Nb", 0.3433, 0.154, 0.7969], ["O", 0.7054, 0.7048, 0.9707], ["Nb", 0.3532, 0.4914, 0.8535], ["O", 0.8349, 0.7278, 0.4184], ["Al", 0.5777, 0.8656, 0.6018], ["O", 0.2779, 0.9351, 0.1375], ["Al", 0.2648, 0.8927, 0.8724], ["Nb", 0.0077, 0.6711, 0.172], ["Nb", 0.1776, 0.6899, 0.6746], ["O", 0.7063, 0.5952, 0.7744], ["O", 0.4414, 0.4101, 0.9748], ["Nb", 0.7689, 0.8474, 0.9823], ["O", 0.3975, 0.1928, 0.947], ["O", 0.9181, 0.9667, 0.4853], ["Nb", 0.691, 0.2759, 0.4299], ["Nb", 0.8311, 0.1608, 0.031], ["Nb", 0.9202, 0.3893, 0.2154], ["Nb", 0.3619, 0.7757, 0.4173], ["O", 0.036, 0.6976, 0.5829], ["O", 0.9026, 0.7594, 0.1055], ["O", 0.3573, 0.3525, 0.7688], ["O", 0.1704, 0.2689, 0.0568], ["O", 0.771, 0.118, 0.173], ["O", 0.9821, 0.1486, 0.9394], ["O", 0.6825, 0.9066, 0.1169], ["O", 0.5166, 0.7649, 0.6975], ["O", 0.367, 0.2019, 0.229], ["O", 0.6553, 0.3954, 0.8936], ["Nb", 0.6537, 0.0139, 0.2324], ["Al", 0.5047, 0.2603, 0.2266], ["O", 0.5427, 0.1932, 0.7959], ["O", 0.7168, 0.9428, 0.3532], ["Nb", 0.6488, 0.0669, 0.7767], ["O", 0.6568, 0.5192, 0.0868], ["O", 0.1903, 0.1749, 0.8247], ["O", 0.8772, 0.5297, 0.4915], ["O", 0.2555, 0.409, 0.2675], ["O", 0.3423, 0.8031, 0.9641], ["O", 0.2018, 0.813, 0.7624], ["O", 0.223, 0.5192, 0.9398], ["O", 0.1278, 0.5319, 0.4353], ["O", 0.1345, 0.9441, 0.9327], ["O", 0.3644, 0.1868, 0.6356], ["O", 0.7809, 0.1122, 0.7107], ["O", 0.3499, 0.9976, 0.8114], ["O", 0.5736, 0.2425, 0.0955], ["O", 0.8762, 0.5212, 0.9258], ["O", 0.682, 0.9362, 0.876], ["O", 0.5594, 0.2731, 0.5325], ["Nb", 0.9888, 0.9764, 0.8856], ["Nb", 0.4261, 0.3336, 0.6008], ["O", 0.4988, 0.4779, 0.649], ["O", 0.2587, 0.7471, 0.5423], ["O", 0.5047, 0.4094, 0.2517], ["O", 0.3573, 0.6139, 0.3836], ["Nb", 0.5369, 0.2829, 0.9486], ["O", 0.2968, 0.937, 0.3894], ["Nb", 0.0517, 0.5145, 0.9147], ["Nb", 0.5622, 0.6155, 0.7091], ["O", 0.7097, 0.1679, 0.9345], ["Al", 0.1018, 0.2393, 0.9243], ["O", 0.6424, 0.639, 0.5549], ["O", 0.0244, 0.1771, 0.5697], ["O", 0.0669, 0.6157, 0.7968], ["O", 0.9042, 0.8361, 0.8861], ["Nb", 0.9127, 0.085, 0.5918], ["O", 0.4198, 0.6257, 0.117], ["O", 0.8103, 0.3284, 0.3033], ["O", 0.2814, 0.5755, 0.7193], ["Nb", 0.7228, 0.5374, 0.9272], ["O", 0.6307, 0.6248, 0.3034]]}, "structure_after_r2scan": {"lattice_angstrom": [[11.245, 0.034, -0.088], [0.034, 11.616, 0.203], [-0.088, 0.203, 11.954]], "sites_fractional": [["O", 0.3364, 0.3904, 0.496], ["O", 0.5109, 0.5812, 0.854], ["O", 0.0383, 0.3199, 0.2597], ["Al", 0.2757, 0.4878, 0.3928], ["Al", 0.8074, 0.8701, 0.4689], ["O", 0.8747, 0.3133, 0.0704], ["Nb", 0.5515, 0.5414, 0.184], ["Nb", 0.3177, 0.7594, 0.113], ["O", 0.9013, 0.5516, 0.2578], ["O", 0.6771, 0.4344, 0.4467], ["Nb", 0.7293, 0.5902, 0.4329], ["O", 0.4879, 0.0135, 0.235], ["O", 0.3935, 0.7902, 0.2507], ["Nb", 0.3117, 0.02, 0.2482], ["O", 0.4965, 0.8333, 0.473], ["O", 0.5516, 0.0028, 0.6639], ["O", 0.1709, 0.1177, 0.2565], ["O", 0.8673, 0.9953, 0.0157], ["O", 0.606, 0.1817, 0.3204], ["O", 0.026, 0.5289, 0.0851], ["Nb", 0.1995, 0.2739, 0.2078], ["Nb", 0.0037, 0.6257, 0.4513], ["O", 0.0422, 0.7199, 0.3171], ["O", 0.7981, 0.1859, 0.4979], ["O", 0.7231, 0.8689, 0.5854], ["O", 0.9843, 0.0095, 0.7391], ["O", 0.1619, 0.7113, 0.1216], ["O", 0.0479, 0.3808, 0.8659], ["Nb", 0.3399, 0.1596, 0.8063], ["O", 0.6903, 0.7078, 0.9667], ["Nb", 0.3655, 0.4912, 0.8656], ["O", 0.8372, 0.7267, 0.427], ["Al", 0.5733, 0.8698, 0.5989], ["O", 0.2734, 0.9346, 0.1289], ["Al", 0.2715, 0.8911, 0.8722], ["Nb", 0.9992, 0.669, 0.1733], ["Nb", 0.1881, 0.6971, 0.6788], ["O", 0.7169, 0.6027, 0.7614], ["O", 0.4499, 0.4089, 0.9867], ["Nb", 0.7623, 0.847, 0.9857], ["O", 0.4001, 0.1941, 0.9541], ["O", 0.9263, 0.964, 0.4938], ["Nb", 0.6872, 0.273, 0.4273], ["Nb", 0.827, 0.1584, 0.0344], ["Nb", 0.9059, 0.3942, 0.2059], ["Nb", 0.3622, 0.7745, 0.413], ["O", 0.041, 0.6898, 0.5864], ["O", 0.8917, 0.7619, 0.1039], ["O", 0.3598, 0.3581, 0.7808], ["O", 0.1642, 0.2819, 0.0569], ["O", 0.7771, 0.1105, 0.1773], ["O", 0.9773, 0.151, 0.9424], ["O", 0.6782, 0.9034, 0.1194], ["O", 0.509, 0.7637, 0.6888], ["O", 0.3632, 0.2007, 0.221], ["O", 0.6598, 0.394, 0.8907], ["Nb", 0.6554, 0.0066, 0.2338], ["Al", 0.5081, 0.2532, 0.2221], ["O", 0.5375, 0.1998, 0.7939], ["O", 0.7198, 0.935, 0.3556], ["Nb", 0.6416, 0.0676, 0.7727], ["O", 0.6669, 0.5128, 0.0822], ["O", 0.1829, 0.18, 0.8365], ["O", 0.8814, 0.5215, 0.4844], ["O", 0.2573, 0.4074, 0.271], ["O", 0.3495, 0.7994, 0.9655], ["O", 0.2135, 0.8261, 0.7537], ["O", 0.2295, 0.5241, 0.9453], ["O", 0.1323, 0.5288, 0.4351], ["O", 0.1375, 0.9367, 0.9331], ["O", 0.3504, 0.1934, 0.6484], ["O", 0.7779, 0.113, 0.7088], ["O", 0.3592, 0.0033, 0.8232], ["O", 0.5848, 0.2358, 0.0981], ["O", 0.872, 0.5381, 0.9252], ["O", 0.6731, 0.9405, 0.8778], ["O", 0.5583, 0.2621, 0.5355], ["Nb", 0.9877, 0.9786, 0.889], ["Nb", 0.4308, 0.3313, 0.6071], ["O", 0.5067, 0.4717, 0.6519], ["O", 0.2646, 0.7451, 0.5413], ["O", 0.513, 0.4008, 0.2497], ["O", 0.3633, 0.6123, 0.3854], ["Nb", 0.5459, 0.2768, 0.9513], ["O", 0.2849, 0.9296, 0.3756], ["Nb", 0.0517, 0.5249, 0.9191], ["Nb", 0.5664, 0.616, 0.6974], ["O", 0.7033, 0.1641, 0.9334], ["Al", 0.0936, 0.25, 0.9288], ["O", 0.637, 0.6386, 0.5445], ["O", 0.0321, 0.1744, 0.5734], ["O", 0.0755, 0.6283, 0.8034], ["O", 0.8991, 0.8387, 0.8889], ["Nb", 0.9164, 0.0827, 0.5946], ["O", 0.4228, 0.6215, 0.116], ["O", 0.7926, 0.333, 0.2938], ["O", 0.3011, 0.5896, 0.7319], ["Nb", 0.7111, 0.5446, 0.916], ["O", 0.6359, 0.6188, 0.2947]]}, "run_times": ["r²SCAN and HSE06 on the channel's crystal in our DFT code (4 atoms): 11 s on 16 vCPUs (Intel Xeon).", "melt and quench of the insulator on the channel with PET-MAD, 10 runs (276 atoms): 910 to 1,704 s each on 16 vCPUs (AMD EPYC, Intel Xeon).", "r²SCAN relaxation of the stack in our DFT code, 10 runs (366 atoms): 404 to 1,589 s each on 16 vCPUs (AMD EPYC, Intel Xeon).", "melt, quench and vibrations of the glass with PET-MAD, on its energy's gradient, 6 runs (99 atoms): 1,696 to 2,313 s each on 4 vCPUs (Intel Xeon).", "r²SCAN relaxation of the glass in our DFT code, 6 runs (99 atoms): 144 to 1,518 s each on 16 vCPUs (AMD EPYC, Intel Xeon).", "levels of the glass in our DFT code, once with HSE06 and twice with dielectric-dependent PBE0, 6 runs (99 atoms): 218 to 485 s each on 16 vCPUs (AMD EPYC, Intel Xeon)."]}